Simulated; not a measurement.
{"formula": "Cs2ThMo3O12", "space_group": "Pnnm", "property": "relaxed structure and formation energy", "method": {"name": "r²SCAN", "program": "our DFT code", "known_error": "On oxides and halides in our tests, it missed measured formation enthalpies by 0.07 eV per atom and volumes by 1% on average. Its competing phases and elements may have used any of our builds. Put on one zero, their energies agreed within 0.13 meV per atom in nine of ten, but about one magnetic run in fifty ended in another state."}, "notes": ["A learned potential took the relaxation's first steps, and DFT finished it. No distortion of lower symmetry was looked for, except any that an order of spins or orbitals brings, so the crystal may be unstable against one.", "The values with spin–orbit coupling rest on a further run, with no atom moved. All the others leave it out. In our tests on ThN and ThTe, the coupling raised the formation energy by 0.01 eV per atom in our DFT code, but by 0.06 and 0.03 in VASP.", "The hull is built from a list of measured and predicted phases of these elements, in the same method. Most of those were relaxed by a learned potential and then loosely by DFT, which in a few left the potential's cell as it was.", "In our tests the cohesive energies of 22 transition metals missed by 0.4 eV per atom on average, and a compound carries its elements' errors in proportion.", "In our tests the cohesive energies of Th to Cm missed by up to 1 eV per atom.", "A label such as Cs1 counts that element's sites, in the structure's order.", "The formation energy is relative to bcc Cs, fcc Th, bcc Mo and O₂ molecules.", "Our list of phases has no other structure of this formula, so none was compared.", "Thorium has no stable isotope, so this crystal is radioactive.", "In a wide-gap oxide of Ti, V, Nb, Ta, Mo or W, the gap in r²SCAN is typically 0 to 15% below the measured edge of absorption, by our tests."], "values": {"formation_energy_eV_per_atom": -2.569, "energy_above_hull_meV_per_atom": 0, "cohesive_energy_eV_per_atom": 5.81, "band_gap_eV": 3.98, "gap_is_direct": false, "least_direct_gap_eV": 4.01, "density_g_per_cm3": 4.65, "volume_Å3_per_atom": 19.4, "magnetic_order": "none", "formation_energy_with_spin_orbit_eV_per_atom": -2.569, "band_gap_with_spin_orbit_eV": 3.97, "least_direct_gap_with_spin_orbit_eV": 3.99, "dimensions_of_bonding": 3, "is_polar": false, "nearest_neighbours_Å": {"Mo–O": 1.71, "Th–O": 2.32, "Cs–O": 2.96}, "neighbours": {"Cs1": "8 O at 3.02 to 3.31 Å", "Cs2": "8 O at 2.96 to 3.55 Å [4 more O at 4.02 to 4.12 Å]", "Th": "8 O at 2.32 to 2.62 Å [ThO₈ square antiprism]", "Mo1 and Mo2": "4 O at 1.71 to 1.84 Å [MoO₄ tetrahedron, angles 104 to 116°]", "O1, O3 and O4": "1 Mo at 1.71 to 1.72 Å and 2 Cs at 2.96 to 3.24 Å", "O2": "1 Mo at 1.84 Å and 2 Th at 2.62 Å", "O5, O6 and O7": "1 Mo at 1.78 to 1.84 Å, 1 Th at 2.32 to 2.46 Å and 1 Cs at 3.31 to 3.55 Å"}, "shortest_distances_of_other_pairs_Å": {"Th–Mo": 3.75, "Mo–Mo": 3.88, "Cs–Mo": 3.96}, "lowest_mixture_of_other_formulas": [{"formula": "Cs4ThMo4O16", "space_group": "P2/c", "share_of_atoms": 0.694, "formation_energy_eV_per_atom": -2.502}, {"formula": "ThMo2O8", "space_group": "Pbca", "share_of_atoms": 0.306, "formation_energy_eV_per_atom": -2.703, "structure_is_from": "the Materials Project"}], "energy_above_that_mixture_meV_per_atom": -6}, "measured": ["Measured at an unlisted temperature: a = 5.257 Å, b = 9.734 Å and c = 26.847 Å (Xiao et al., Crystal Growth & Design, 2014; COD 4510525). The relaxed volume is 1.7% larger. In the measured cell, the relaxed fractional coordinates put every atom within 0.06 Å of its measured place.", "Measured: density 4.727 g/cm³ (single crystal, X-ray density, X-ray structure determination).", "Measured: volume 19.08 Å³/atom (293 K, diffraction)."], "structure": {"cell": {"a": 5.259, "b": 9.823, "c": 27.043}, "sites": [["Cs", "4e", 0, 0, 0.2462], ["Cs", "4f", 0, 0.5, 0.4219], ["Th", "4e", 0, 0, 0.42], ["Mo", "4g", 0.0062, 0.3027, 0], ["Mo", "8h", 0.0051, 0.7006, 0.1479], ["O", "4g", 0.1191, 0.8583, 0], ["O", "4g", 0.254, 0.5724, 0], ["O", "8h", 0.1347, 0.1412, 0.1435], ["O", "8h", 0.1366, 0.6981, 0.2062], ["O", "8h", 0.2134, 0.3185, 0.0517], ["O", "8h", 0.2411, 0.4304, 0.145], ["O", "8h", 0.2431, 0.1885, 0.399]], "relaxed_in": "r²SCAN", "before_relaxation": {"source": "a measured one from the Crystallography Open Database", "space_group": "Pnnm", "cell": {"a": 5.257, "b": 9.734, "c": 26.847}, "sites": [["Cs", "4e", 0, 0, 0.2472], ["Cs", "4f", 0, 0.5, 0.4218], ["Th", "4e", 0, 0, 0.4208], ["Mo", "4g", 0.0037, 0.3006, 0], ["Mo", "8h", 0.0056, 0.7005, 0.1479], ["O", "4g", 0.118, 0.8607, 0], ["O", "4g", 0.263, 0.5701, 0], ["O", "8h", 0.134, 0.1401, 0.144], ["O", "8h", 0.138, 0.6989, 0.2068], ["O", "8h", 0.214, 0.3162, 0.052], ["O", "8h", 0.2381, 0.4314, 0.1449], ["O", "8h", 0.244, 0.19, 0.4001]]}}, "notes_on_the_results": {"notes": ["Through its 8 O, Th shares an edge with 1 Th, and corners with 8 Mo. Through its 4 O, Mo1 shares corners with 4 Th. Through its 4 O, Mo2 shares corners with 2 Th. That count leaves out Cs.", "The relaxed crystal is itself among the listed phases, and the Materials Project or the COD lists a sample in its space group.", "No moments survive from a start with parallel spins.", "The band gap is indirect, from Γ to a point near k = (0.35, 0.3, 0). The least direct gap lies at a point near k = (0.32, 0.39, 0.33). Here k is in the reciprocal axes of the conventional cell."]}, "run_times": {"relaxation_and_ground_state": ["The learned potential PET-MAD, first guess at the structure, which DFT may not use (72 atoms): 34 s on 4 vCPUs (AMD EPYC).", "Our DFT code, r²SCAN single point, 3 runs (72 atoms): from 14 s (8 k-points) to 28 s (30 k-points) on 16 vCPUs, summing to 70 s.", "Our DFT code, r²SCAN relaxation (72 atoms, 15 k-points, 7 steps): 53 s on 16 vCPUs (Intel Xeon).", "Our DFT code, r²SCAN single point with band energies, 3 runs (72 atoms, 15 k-points): from 35 s (bands at 10 k-points) to 70 s (bands at 33 k-points) on 16 vCPUs (Intel Xeon), summing to 2.5 min.", "Our DFT code, r²SCAN+SOC single point with band energies (72 atoms, 8 k-points, bands at 13 k-points): 92 s on 16 vCPUs (AMD EPYC).", "Together these used 1.7 vCPU-hours."]}}